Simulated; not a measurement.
{"material": "amorphous SiO₂/largely crystalline HfO₂ with an oxide layer of 50% La and 50% W, at 10.9×10¹⁴ cations/cm²", "family": "thinner and thicker dipole layers between amorphous silica and largely crystalline hafnia", "design": {"dopant": "W", "codopant": "La", "share": 50, "cations": 12}, "added_cations_1e14_per_cm2": {"La": 5.44, "W": 5.44}, "method": "Learned potentials made this structure. NEP89 quenched the two films, and PET-MAD relaxed them, and then, with every mass set to 25 u, melted the middle of the stack at 5000 K, held it at 3200 K for 4.5 ps, cooled it to 1400 K in 9 ps and then to 100 K, and relaxed it. r²SCAN at 500 eV (PAW, Γ point, dipole correction) then relaxed it for up to 12 steps, towards 0.12 eV/Å. Atoms tagged 0 stayed where the potentials put them, and those tagged 2 moved as one body. The undoped stacks' and crystalline oxides' values were calculated beforehand in the DFT code, with the same PAW files. A threshold shift is the vacuum step of a blank, which is the same stack with a layer of HfO₂, less this stack's. The blank's layer has as many cations as this one. What HSE06 adds to the blank is taken from a blank with eight. No cell was tested for whether bonds still join the silica to the hafnia.", "check_against_measurements": "At this dose the method failed its check. With La, Al and Y, mean shifts from the blank were 0.37 V off, where predicting no shift gives 0.29, though the three came out in the measured order. From the stack with no layer, which wasn't the check's zero, they were 0.20 V off. The measured values were interpolated or scaled from other doses, and the other elements and quantities are unchecked at this one. Measured with La alone, in other stacks: −55 mV for each 10¹⁴/cm² (Suarez-Segovia et al., IEEE Electron Device Letters), and −0.35 V from a cap of unknown dose (Sato et al., VLSI Symposium 2008). No measured shift was compared for W.", "limits": "There is no silicon channel, gate metal or fixed charge, and the layer was put at the interface by hand. The potentials have no explicit long-range electrostatics. PET-MAD's energies favour large dipoles more than r²SCAN's do, so it probably exaggerates differences between layers. The slab's free faces can set its gap. The melt's height is fixed by an assumed volume for each oxide, which the added thickness mostly repeats.", "note": "This is one small glass. Its step scatters from glass to glass by 0.6 to 1.2 V, depending on the layer, so only the mean of many is a prediction. A state's shares are as the DFT code divides it among the atoms, and another division would give other shares.", "zero_of_the_shifts": "The blank only adds HfO₂ to HfO₂, which should shift nothing, yet its vacuum step lies 0.41 ± 0.05 V from that of the stack with no layer, for an unknown cause. So the zero of these shifts is unsure by about that much, and those from the blank were mostly more negative than the measured ones.", "threshold_shift_of_all_cells_V": {"mean": -0.725, "standard_error": 0.071, "cells": 125, "mean_from_the_stack_with_no_layer": -0.318}, "r2SCAN": {"vacuum_step_hafnia_less_silica_eV": 0.071, "slab_gap_eV": 2.906, "highest_filled_state_shares": {"O": 0.96, "Si": 0.0, "Hf": 0.04, "La": 0.0, "W": 0.0}, "lowest_empty_state_shares": {"O": 0.38, "Si": 0.0, "Hf": 0.06, "La": 0.02, "W": 0.54}, "threshold_shift_V": -1.183, "largest_force_left_eV_per_angstrom": 0.892, "dopants": {"La": {"effective_coordination_number": 5.84, "oxygen_bond_angstrom": 2.447, "share_of_its_oxygens_on_Si": 0.26, "share_of_its_oxygens_on_Hf": 0.31}, "W": {"effective_coordination_number": 4.43, "oxygen_bond_angstrom": 1.83, "share_of_its_oxygens_on_Si": 0.12, "share_of_its_oxygens_on_Hf": 0.24}}, "Si_O_Si_bridges": 43, "oxygens_on_one_Si": 10, "O_O_bonds": 0}, "structure_from_the_learned_potentials": {"cell_angstrom": [10.5, 10.5, 32.0], "elements": "O O O Si O Si Si Si O O O O O O Si O Si Si O O O O O O Si O Si O O Si Si Si O Si O O O Si Si O O O O O O O O Si O O O Si O Si O O O O O O Si O Si O Si O Si O Si O Si O O O O O O O Hf O O O O O O Hf Hf Hf O Hf O Hf O O Hf O O O O O O O O O O Hf O O Hf O O O O Hf O Hf Hf O O O O Hf O Hf O O Hf O O O Hf Hf O O Hf Hf Hf Hf O Hf Hf O O Hf O O La O La W O O O O O O O O O La W O O O W W O W O O La O O La W O O O O O O La O", "tags": "101000111111111001111000110001010101111100111011101011100000001001110000112112112122122211111222121211211222112211112222212112211111212222212221111111111111111111111111111111111111111", "positions_angstrom": [[3.553, 9.285, 15.894], [4.009, 0.845, 5.793], [1.949, 1.925, 12.16], [4.506, 9.771, 5.908], [3.148, 3.468, 6.26], [2.521, 4.906, 6.857], [3.376, 5.078, 9.821], [9.175, 2.933, 9.335], [5.679, 1.739, 10.369], [0.753, 7.911, 10.14], [0.127, 3.706, 12.7], [8.875, 8.603, 12.691], [1.89, 5.462, 10.324], [7.083, 10.252, 11.736], [7.219, 4.214, 11.237], [4.399, 2.02, 8.153], [7.486, 9.611, 6.099], [4.236, 2.124, 9.716], [1.336, 6.586, 16.679], [3.178, 0.957, 10.158], [9.963, 1.121, 12.528], [7.993, 0.663, 5.958], [10.472, 0.589, 6.342], [8.596, 8.468, 5.685], [5.724, 0.264, 11.04], [6.713, 7.628, 11.271], [9.773, 7.464, 6.241], [3.448, 8.718, 5.197], [9.188, 4.302, 8.37], [2.916, 0.705, 11.735], [3.411, 1.947, 6.856], [7.373, 10.344, 15.91], [0.634, 7.739, 5.351], [0.321, 2.289, 11.899], [2.069, 1.305, 7.514], [4.538, 0.522, 12.234], [1.642, 8.292, 14.214], [7.924, 8.789, 11.458], [1.246, 6.727, 11.106], [7.956, 3.036, 10.398], [2.666, 6.396, 6.149], [0.243, 10.16, 8.738], [8.769, 8.808, 10.02], [3.755, 3.568, 10.247], [0.077, 6.265, 12.084], [9.349, 5.873, 6.168], [5.496, 9.722, 9.852], [2.722, 8.483, 13.023], [2.488, 7.215, 12.031], [8.902, 1.745, 8.236], [6.786, 5.277, 10.07], [9.834, 4.478, 6.882], [4.45, 6.063, 10.633], [9.787, 5.069, 12.796], [10.487, 2.63, 10.288], [1.863, 9.152, 7.037], [10.144, 7.732, 7.818], [6.03, 9.548, 5.326], [9.42, 3.087, 6.076], [0.948, 4.583, 7.031], [9.185, 1.55, 6.636], [3.348, 5.159, 8.214], [5.961, 6.642, 10.207], [7.209, 9.273, 7.662], [2.166, 7.961, 5.922], [8.347, 4.961, 12.122], [10.176, 8.673, 9.179], [6.036, 3.848, 12.279], [1.078, 0.036, 7.398], [4.611, 9.432, 7.506], [5.838, 8.989, 8.46], [5.655, 7.423, 8.849], [0.228, 8.389, 19.338], [5.76, 6.075, 21.219], [1.69, 4.335, 26.751], [10.216, 2.544, 20.674], [8.29, 7.674, 22.467], [4.129, 0.826, 26.801], [9.809, 0.901, 21.642], [0.926, 10.273, 20.951], [1.725, 2.588, 24.794], [3.757, 6.872, 15.521], [1.689, 0.835, 26.747], [6.942, 7.829, 26.752], [6.719, 3.285, 18.041], [5.566, 4.329, 25.278], [0.318, 4.331, 25.275], [8.235, 6.078, 26.375], [0.326, 4.599, 23.013], [6.807, 2.599, 22.654], [4.278, 4.934, 19.439], [1.575, 6.117, 22.574], [2.539, 8.35, 18.098], [4.132, 4.328, 26.802], [5.566, 0.827, 25.279], [9.379, 0.83, 26.803], [1.239, 0.372, 18.356], [1.727, 9.579, 24.793], [2.415, 3.82, 17.199], [9.382, 4.33, 26.801], [8.766, 9.712, 21.144], [3.608, 6.255, 22.514], [9.698, 2.582, 24.985], [0.534, 0.641, 23.178], [8.202, 4.125, 22.459], [8.233, 9.577, 26.377], [9.703, 9.583, 24.988], [4.45, 2.577, 24.988], [7.295, 9.529, 22.695], [8.224, 1.013, 22.861], [6.976, 6.08, 24.792], [9.701, 6.08, 24.982], [2.222, 4.674, 21.128], [4.199, 4.569, 21.377], [5.832, 7.894, 23.155], [6.072, 9.171, 18.903], [8.232, 2.58, 26.378], [4.451, 9.576, 24.985], [6.978, 9.574, 24.794], [6.941, 4.332, 26.748], [1.691, 7.828, 26.745], [4.653, 0.596, 21.272], [1.727, 6.076, 24.789], [9.18, 7.741, 20.54], [0.675, 7.886, 23.18], [4.452, 6.077, 24.985], [0.315, 0.833, 25.278], [5.783, 0.748, 23.054], [3.666, 9.738, 22.443], [5.723, 4.338, 23.133], [1.712, 9.504, 22.675], [9.881, 4.494, 21.149], [9.383, 7.828, 26.798], [4.794, 2.588, 21.483], [0.318, 7.829, 25.273], [5.57, 7.827, 25.278], [2.982, 6.077, 26.374], [2.981, 2.579, 26.376], [4.131, 7.827, 26.802], [7.177, 5.948, 22.616], [2.983, 9.576, 26.376], [6.975, 2.578, 24.795], [6.938, 0.828, 26.748], [4.44, 7.859, 21.544], [4.261, 2.257, 15.411], [2.85, 4.404, 14.275], [9.996, 9.953, 14.167], [7.34, 2.301, 20.574], [6.076, 1.976, 13.97], [8.361, 4.751, 15.673], [6.852, 0.169, 17.457], [5.974, 9.458, 21.099], [9.484, 5.463, 14.366], [1.352, 2.071, 15.369], [2.389, 8.02, 21.052], [8.844, 1.396, 18.539], [8.281, 5.801, 20.58], [2.245, 9.826, 12.226], [4.817, 7.772, 19.526], [1.96, 5.94, 19.0], [2.0, 8.158, 16.168], [5.978, 9.908, 15.072], [0.702, 9.303, 16.299], [0.102, 4.594, 19.115], [1.737, 9.52, 19.338], [2.712, 3.157, 15.56], [0.213, 6.392, 21.038], [5.112, 8.206, 15.454], [6.879, 4.081, 14.958], [5.807, 8.07, 17.119], [0.321, 2.62, 18.101], [3.34, 10.318, 19.909], [6.143, 7.01, 14.556], [6.372, 5.844, 18.899], [7.144, 1.79, 18.839], [7.804, 1.197, 15.11], [7.919, 5.874, 16.93], [4.261, 8.319, 13.414], [9.29, 3.475, 16.412], [8.506, 9.268, 15.744], [7.634, 8.053, 19.224], [4.584, 5.793, 13.399], [5.663, 0.722, 19.416]]}, "structure_after_r2SCAN": {"cell_angstrom": [10.5, 10.5, 32.0], "elements": "O O O Si O Si Si Si O O O O O O Si O Si Si O O O O O O Si O Si O O Si Si Si O Si O O O Si Si O O O O O O O O Si O O O Si O Si O O O O O O Si O Si O Si O Si O Si O Si O O O O O O O Hf O O O O O O Hf Hf Hf O Hf O Hf O O Hf O O O O O O O O O O Hf O O Hf O O O O Hf O Hf Hf O O O O Hf O Hf O O Hf O O O Hf Hf O O Hf Hf Hf Hf O Hf Hf O O Hf O O La O La W O O O O O O O O O La W O O O W W O W O O La O O La W O O O O O O La O", "tags": "101000111111111001111000110001010101111100111011101011100000001001110000112112112122122211111222121211211222112211112222212112211111212222212221111111111111111111111111111111111111111", "positions_angstrom": [[3.807, 9.676, 15.598], [4.009, 0.845, 5.793], [2.07, 2.086, 12.148], [4.506, 9.771, 5.908], [3.148, 3.468, 6.26], [2.521, 4.906, 6.857], [3.418, 5.075, 9.831], [9.247, 2.93, 9.325], [5.753, 1.758, 10.339], [0.685, 7.895, 10.152], [0.136, 3.735, 12.667], [8.935, 8.516, 12.605], [1.96, 5.525, 10.35], [7.139, 10.208, 11.695], [7.437, 4.362, 11.136], [4.399, 2.02, 8.153], [7.486, 9.611, 6.099], [4.287, 2.125, 9.718], [1.797, 6.878, 16.664], [3.232, 0.96, 10.184], [10.153, 1.102, 12.442], [7.993, 0.663, 5.958], [10.472, 0.589, 6.342], [8.596, 8.468, 5.685], [5.791, 0.288, 11.042], [6.717, 7.564, 11.283], [9.773, 7.464, 6.241], [3.448, 8.718, 5.197], [9.188, 4.302, 8.37], [3.007, 0.826, 11.784], [3.411, 1.947, 6.856], [7.584, 11.073, 15.801], [0.634, 7.739, 5.351], [0.429, 2.346, 11.858], [2.069, 1.305, 7.514], [4.633, 0.654, 12.243], [1.993, 8.202, 14.185], [7.933, 8.744, 11.424], [1.403, 6.835, 11.128], [8.067, 3.055, 10.424], [2.666, 6.396, 6.149], [0.243, 10.16, 8.738], [8.723, 8.792, 9.958], [3.784, 3.558, 10.24], [0.458, 6.351, 12.337], [9.349, 5.873, 6.168], [5.514, 9.744, 9.849], [2.982, 8.584, 12.965], [2.709, 7.534, 11.765], [8.902, 1.745, 8.236], [6.899, 5.305, 9.912], [9.834, 4.478, 6.882], [4.539, 6.002, 10.612], [9.936, 5.177, 12.757], [10.593, 2.66, 10.233], [1.863, 9.152, 7.037], [10.144, 7.732, 7.818], [6.03, 9.548, 5.326], [9.42, 3.087, 6.076], [0.948, 4.583, 7.031], [9.185, 1.55, 6.636], [3.348, 5.159, 8.214], [6.0, 6.607, 10.162], [7.209, 9.273, 7.662], [2.166, 7.961, 5.922], [8.644, 5.234, 11.794], [10.156, 8.672, 9.174], [6.309, 4.108, 12.251], [1.078, 0.036, 7.398], [4.611, 9.432, 7.506], [5.838, 8.989, 8.46], [5.655, 7.423, 8.849], [0.68, 8.886, 19.299], [6.179, 6.62, 21.192], [2.137, 4.862, 26.696], [10.598, 3.056, 20.634], [8.72, 8.206, 22.425], [4.576, 1.353, 26.746], [10.298, 1.386, 21.566], [1.43, 10.799, 20.885], [2.172, 3.115, 24.74], [4.31, 7.255, 15.653], [2.136, 1.362, 26.693], [7.389, 8.356, 26.697], [7.019, 3.893, 17.724], [6.014, 4.856, 25.223], [0.765, 4.859, 25.221], [8.682, 6.605, 26.321], [0.744, 5.089, 22.973], [7.223, 3.171, 22.588], [4.702, 5.476, 19.445], [1.992, 6.6, 22.55], [2.96, 8.826, 17.97], [4.579, 4.855, 26.747], [6.013, 1.354, 25.224], [9.826, 1.358, 26.749], [1.656, 0.837, 18.307], [2.174, 10.107, 24.739], [2.893, 4.31, 17.438], [9.829, 4.857, 26.746], [9.244, 10.2, 21.119], [4.012, 6.819, 22.455], [10.145, 3.11, 24.931], [0.967, 1.144, 23.125], [8.623, 4.684, 22.472], [8.68, 10.105, 26.322], [10.15, 10.11, 24.933], [4.897, 3.105, 24.933], [7.723, 10.064, 22.633], [8.619, 1.607, 22.636], [7.424, 6.608, 24.737], [10.148, 6.607, 24.927], [2.656, 5.142, 21.144], [4.627, 5.088, 21.368], [6.267, 8.431, 23.093], [6.562, 9.776, 18.868], [8.679, 3.107, 26.324], [4.898, 10.104, 24.931], [7.425, 10.101, 24.74], [7.388, 4.859, 26.693], [2.138, 8.356, 26.69], [5.036, 1.123, 21.264], [2.174, 6.604, 24.734], [9.626, 8.255, 20.491], [1.114, 8.399, 23.106], [4.899, 6.605, 24.93], [0.762, 1.36, 25.223], [6.224, 1.271, 22.997], [4.088, 10.236, 22.398], [6.134, 4.89, 23.082], [2.143, 10.013, 22.629], [10.267, 4.997, 21.119], [9.83, 8.355, 26.743], [5.149, 3.099, 21.504], [0.765, 8.356, 25.218], [6.017, 8.354, 25.224], [3.429, 6.604, 26.319], [3.428, 3.106, 26.322], [4.578, 8.354, 26.747], [7.603, 6.504, 22.586], [3.43, 10.103, 26.321], [7.422, 3.105, 24.74], [7.385, 1.356, 26.693], [4.884, 8.38, 21.454], [4.459, 2.355, 15.884], [3.654, 4.58, 14.387], [10.279, 9.828, 13.931], [7.558, 3.371, 20.376], [5.902, 2.376, 13.981], [8.384, 4.965, 15.712], [7.137, 0.811, 17.377], [6.403, 9.995, 21.048], [9.442, 5.498, 14.288], [1.633, 2.731, 15.624], [2.848, 8.553, 20.897], [9.109, 1.978, 18.642], [8.696, 6.344, 20.546], [2.342, 10.005, 12.41], [5.325, 8.321, 19.441], [2.382, 6.389, 19.011], [2.376, 8.473, 16.119], [6.228, 10.471, 14.986], [0.996, 9.527, 16.138], [0.476, 5.076, 19.086], [2.216, 9.983, 19.275], [3.154, 3.571, 15.828], [0.651, 6.874, 21.003], [5.483, 8.7, 15.423], [6.747, 4.619, 14.968], [6.21, 8.74, 17.062], [0.646, 3.097, 18.068], [3.842, 10.793, 19.796], [6.643, 7.658, 14.509], [6.793, 6.402, 18.896], [7.438, 2.523, 18.774], [7.741, 1.989, 15.023], [8.241, 6.334, 16.802], [4.538, 8.492, 13.297], [9.398, 3.756, 16.464], [8.812, 10.102, 15.604], [8.093, 8.613, 19.162], [5.239, 6.129, 13.521], [6.174, 1.342, 19.501]]}, "run_times": ["melt and quench of 2 cells with the learned potential PET-MAD, 64 runs (183 atoms): 2,870 to 6,989 s each on 4 vCPUs (AMD EPYC, Intel Xeon).", "r²SCAN relaxation, 127 runs (183 atoms): 169 to 1,057 s each on 16 vCPUs (AMD EPYC, Intel Xeon).", "HSE06 single point, 3 runs (183 atoms): 567 to 1,254 s each on 16 vCPUs (AMD EPYC, Intel Xeon)."]}